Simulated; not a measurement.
{"material": "amorphous Si₄₃C₃₆H₂₁ at 2.448 g/cm³", "family": "covalent amorphous films", "design": {"base": "Si", "second": "C", "second_percent": 36, "third": "H", "third_percent": 21, "fourth": null, "fourth_percent": 0, "packing": 102}, "nominal_atomic_percent": {"C": 36.0, "H": 21.0, "Si": 43.0}, "method": "One cell of this glass, which learned potentials quenched from the melt and DFT then relaxed. One cell's values scatter about the glass's. Springs hindered gas molecules from forming while it was hot, and where there is Si they also hinder any O from bonding to C or H. The density is an input. So fast a quench leaves far more dangling bonds than a real film has, and the composition may really crystallise or unmix. VASP then calculated the cells in r²SCAN+rVV10 at one k-point, without spin. A cell counts as relaxed if no force is over 0.15 eV/Å. A learned potential proposes how the ions follow a strain or a field, and directions in which it slides are pinned. That can leave one cell's modulus a fifth too high. The moduli are Voigt's averages, an upper bound. Neighbours are counted within 0.4 Å of the sum of their covalent radii but not across four-membered rings, and their means are over the atoms other than hydrogen. The mean bond length averages each kind of bond's median, and leaves out bonds to hydrogen. The formation energy is from the elements' crystals and molecules, whose runs had their own cutoff and k-meshes, with no correction. The electrons' responses are plain r²SCAN's. The spectrum is of independent electrons on a finer mesh, with the empty bands raised by HSE06's shift. The index is at 633 nm, from ε∞ in a finite field, with that spectrum's dispersion. A defect's absorption can pull a cell's index below √ε∞.", "check_against_measurements": {"summary": "Against measurements on deposited films, at their measured densities, this method's mean error, and its root-mean-square error in a change, were: Young's modulus 15% high and 31% (9 cases, and 4 with no value); index 31% high and 76% (10 cases, and 7 with no value); dielectric constant κ 4% low and 23% (13 cases, and 1 with no value). Over amorphous materials of all sorts, they were 1% high and 2% for 50 bond lengths, and 1% high and 13% for 53 coordination numbers. The index did no better than predicting no change. No formation energy or thermal conductivity was compared.", "properties": {"Young's modulus": {"bar": "missed, with an error in a change of 31%, against a bar of 22% and 143% for predicting no change", "least_change_taken_as_resolved": "37%"}, "dielectric constant κ": {"bar": "missed, with an error in a change of 23%, against a bar of 15% and 40% for predicting no change", "least_change_taken_as_resolved": "27%"}, "mean bond length": {"bar": "missed, with an error in a change of 2.7% among films, against a bar of 2% and 22% for predicting no change", "least_change_taken_as_resolved": "4%"}, "mean coordination number": {"bar": "missed, with an error in a change of 13% (15% among films), against a bar of 10% and 69% for predicting no change", "least_change_taken_as_resolved": "17%"}}, "failed": {"refractive index": "an error in a change of 76%, against a bar of 3.5% and 18% for predicting no change"}}, "atoms_in_the_cell": {"C": 41, "H": 24, "Si": 49}, "density_g_per_cm3": 2.448, "youngs_modulus_gpa": 187.564, "mean_coordination": 3.989, "mean_bond_length_angstrom": 1.933, "formation_energy_ev_per_atom": 0.109, "pressure_gpa": -4.266, "bulk_modulus_gpa": 97.062, "shear_modulus_gpa": 79.616, "failures": [], "structure_from_the_learned_potential": {"cubic_cell_side_angstrom": 10.869, "positions_angstrom": {"C": [[6.961, 0.066, 9.31], [6.544, 10.588, 6.232], [1.187, 4.277, 9.526], [0.302, 5.523, 1.895], [1.596, 3.913, 4.413], [2.696, 6.797, 10.279], [2.743, 1.356, 10.044], [1.36, 10.206, 6.394], [0.915, 8.436, 1.541], [10.811, 10.815, 3.624], [10.464, 1.783, 5.695], [9.436, 9.626, 10.544], [8.476, 1.586, 0.597], [9.122, 8.278, 2.798], [3.249, 5.889, 2.478], [4.085, 10.738, 7.711], [0.813, 7.149, 4.442], [4.272, 9.507, 10.449], [5.628, 7.664, 6.651], [1.436, 9.448, 9.265], [5.664, 2.382, 8.857], [0.492, 0.289, 0.757], [4.238, 2.832, 2.943], [10.504, 4.853, 6.595], [6.964, 9.776, 1.262], [10.447, 1.611, 9.095], [8.593, 7.529, 5.749], [9.83, 3.089, 2.949], [4.133, 3.992, 10.758], [4.148, 5.124, 8.243], [3.636, 8.878, 5.108], [6.116, 7.692, 3.476], [5.442, 1.141, 0.746], [1.695, 3.161, 1.461], [0.774, 7.661, 7.236], [8.068, 0.589, 3.531], [2.844, 10.745, 2.182], [2.667, 1.017, 4.881], [9.433, 10.122, 7.513], [1.948, 2.439, 7.276], [5.241, 10.818, 3.522]], "H": [[9.849, 6.031, 8.992], [4.63, 6.103, 4.802], [8.351, 1.788, 7.339], [3.022, 7.081, 6.839], [4.007, 7.958, 8.399], [8.075, 7.388, 0.44], [7.744, 8.395, 8.755], [6.937, 5.388, 6.209], [6.662, 4.935, 9.407], [8.131, 5.821, 3.612], [8.17, 4.329, 1.164], [6.811, 3.283, 10.845], [5.929, 5.107, 2.565], [5.967, 4.152, 4.797], [2.848, 3.077, 7.347], [5.57, 7.11, 9.903], [9.486, 4.506, 6.366], [9.223, 3.818, 3.512], [5.379, 6.773, 1.023], [3.95, 3.277, 5.547], [7.008, 3.173, 2.894], [7.665, 6.445, 8.162], [2.947, 5.847, 5.375], [0.121, 7.302, 9.874]], "Si": [[5.909, 2.988, 3.889], [1.358, 7.579, 9.095], [3.75, 9.223, 1.376], [9.677, 1.529, 3.91], [7.231, 2.098, 10.009], [2.687, 0.706, 6.713], [0.339, 9.467, 7.68], [5.157, 6.359, 2.425], [9.307, 3.09, 9.378], [9.181, 9.894, 3.837], [5.893, 10.416, 10.732], [9.134, 3.216, 1.191], [4.97, 7.534, 4.898], [7.261, 6.73, 6.777], [0.624, 3.887, 2.841], [4.474, 1.089, 2.258], [2.438, 7.241, 1.271], [4.245, 7.749, 9.91], [3.446, 4.039, 1.651], [5.745, 9.281, 2.564], [5.386, 4.213, 9.202], [4.451, 2.182, 10.33], [4.289, 6.626, 7.411], [10.56, 6.714, 6.002], [5.861, 0.696, 7.952], [3.521, 10.467, 4.045], [0.4, 9.425, 10.814], [10.529, 4.826, 8.486], [0.843, 0.482, 5.097], [2.966, 5.024, 9.655], [1.916, 1.371, 0.858], [3.102, 2.774, 4.431], [0.997, 10.229, 2.241], [8.345, 9.723, 9.016], [4.983, 9.488, 6.529], [3.072, 10.456, 9.352], [6.509, 0.728, 4.603], [2.151, 5.746, 4.151], [9.848, 0.627, 10.707], [7.388, 0.678, 1.728], [8.425, 9.483, 6.035], [0.686, 3.333, 5.988], [9.69, 1.129, 7.357], [0.522, 4.329, 0.446], [1.361, 2.375, 9.037], [7.963, 7.271, 3.892], [10.826, 7.256, 2.635], [8.444, 8.705, 1.034], [1.831, 8.457, 5.727]]}}, "structure_relaxed_by_dft": {"cubic_cell_side_angstrom": 10.869, "positions_angstrom": {"C": [[6.98, 0.125, 9.33], [6.556, 10.575, 6.238], [1.162, 4.262, 9.53], [0.34, 5.521, 1.911], [1.612, 3.908, 4.434], [2.689, 6.788, 10.259], [2.739, 1.349, 10.038], [1.377, 10.193, 6.412], [0.911, 8.438, 1.542], [10.817, 10.802, 3.636], [10.477, 1.769, 5.695], [9.43, 9.63, 10.558], [8.498, 1.6, 0.622], [9.115, 8.279, 2.794], [3.267, 5.909, 2.481], [4.1, 10.732, 7.711], [0.795, 7.146, 4.443], [4.282, 9.494, 10.447], [5.62, 7.669, 6.656], [1.441, 9.449, 9.269], [5.639, 2.392, 8.836], [0.496, 0.296, 0.755], [4.254, 2.843, 2.949], [10.487, 4.826, 6.601], [6.963, 9.791, 1.265], [10.427, 1.606, 9.097], [8.586, 7.52, 5.748], [9.849, 3.073, 2.951], [4.124, 4.003, 10.739], [4.116, 5.11, 8.213], [3.628, 8.859, 5.085], [6.123, 7.703, 3.471], [5.385, 1.152, 0.71], [1.723, 3.162, 1.471], [0.753, 7.638, 7.252], [8.076, 0.577, 3.552], [2.849, 10.729, 2.187], [2.666, 1.012, 4.876], [9.432, 10.12, 7.519], [1.946, 2.421, 7.283], [5.248, 10.835, 3.53]], "H": [[9.857, 6.032, 9.029], [4.685, 6.057, 4.815], [8.361, 1.821, 7.321], [3.02, 7.079, 6.805], [3.937, 7.993, 8.372], [8.085, 7.384, 0.415], [7.694, 8.432, 8.763], [6.919, 5.374, 6.278], [6.659, 4.935, 9.382], [8.132, 5.806, 3.621], [8.206, 4.372, 1.192], [6.808, 3.238, 0.011], [5.971, 5.133, 2.48], [5.98, 4.18, 4.782], [2.848, 3.06, 7.369], [5.577, 7.114, 9.825], [9.475, 4.45, 6.357], [9.239, 3.806, 3.512], [5.346, 6.851, 0.99], [3.97, 3.26, 5.575], [7.002, 3.173, 2.863], [7.683, 6.495, 8.206], [2.967, 5.883, 5.355], [0.116, 7.325, 9.918]], "Si": [[5.927, 3.002, 3.89], [1.347, 7.581, 9.105], [3.737, 9.209, 1.365], [9.691, 1.516, 3.917], [7.21, 2.069, 9.998], [2.693, 0.694, 6.713], [0.34, 9.463, 7.692], [5.175, 6.38, 2.395], [9.246, 3.063, 9.349], [9.185, 9.884, 3.84], [5.892, 10.433, 10.738], [9.17, 3.247, 1.181], [4.972, 7.508, 4.893], [7.262, 6.732, 6.811], [0.648, 3.866, 2.859], [4.486, 1.104, 2.255], [2.434, 7.24, 1.263], [4.242, 7.745, 9.853], [3.46, 4.05, 1.651], [5.732, 9.298, 2.562], [5.37, 4.226, 9.176], [4.422, 2.194, 10.297], [4.28, 6.625, 7.401], [10.542, 6.7, 6.0], [5.856, 0.717, 7.955], [3.519, 10.468, 4.039], [0.4, 9.425, 10.819], [10.494, 4.81, 8.498], [0.849, 0.464, 5.109], [2.938, 5.017, 9.631], [1.923, 1.372, 0.849], [3.122, 2.774, 4.445], [0.989, 10.235, 2.238], [8.346, 9.741, 9.033], [4.982, 9.493, 6.524], [3.071, 10.448, 9.354], [6.515, 0.733, 4.618], [2.147, 5.752, 4.15], [9.844, 0.628, 10.726], [7.443, 0.67, 1.756], [8.415, 9.479, 6.049], [0.695, 3.318, 6.0], [9.697, 1.127, 7.356], [0.546, 4.332, 0.462], [1.342, 2.362, 9.041], [7.963, 7.265, 3.893], [10.817, 7.267, 2.643], [8.435, 8.701, 1.03], [1.831, 8.437, 5.743]]}}, "run_times": ["melt and quenches on learned NEPs in LAMMPS, and an anneal on PET-MAD-S 1.6, 6 runs (114 to 116 atoms): 2,999 to 3,363 s each on 4 vCPUs (Intel Xeon).", "r²SCAN+rVV10 relaxation in VASP, 6 runs (114 to 116 atoms): 195 to 866 s each on 16 vCPUs (AMD EPYC, Intel Xeon).", "r²SCAN response to a field in VASP, 4 runs (114 to 116 atoms): 569 to 1,275 s each on 16 vCPUs (AMD EPYC).", "r²SCAN+rVV10 force constants in VASP, 4 runs (114 to 116 atoms): 402 to 458 s each on 16 vCPUs (Intel Xeon).", "r²SCAN+rVV10 elastic constants in VASP, 6 runs (114 to 116 atoms): 591 to 911 s each on 16 vCPUs (AMD EPYC, Intel Xeon).", "HSE06 levels in VASP, 4 runs (114 to 116 atoms): 70 to 105 s each on 16 vCPUs (AMD EPYC, Intel Xeon).", "r²SCAN optical spectrum in VASP, 4 runs (114 to 116 atoms): 314 to 407 s each on 16 vCPUs (AMD EPYC)."]}